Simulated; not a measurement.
{"formula": "CoFeCrO4", "space_group": "P4_1", "property": "effective masses", "method": {"name": "r²SCAN+U without spin–orbit coupling or phonons, as the bare bands' conductivity masses, averaged over each edge's carriers at 300 K", "program": "The DFT code and BoltzTraP2 26.3.1"}, "notes": ["A carrier's mass is the harmonic mean over directions.", "The distance to the next band is the least at one k-point, among the states within 0.1 eV of the edge.", "A density-of-states mass is that of one band with both spins which would hold as many carriers.", "The moments are held in their order, which a real crystal may have lost at 300 K. Another order, even of nearly the same energy, can halve or double a heavy mass.", "These masses can depend strongly on the U, and with the same U two codes differed by a quarter in one of our tests. Real carriers in such a crystal may hop as small polarons, which are left out.", "The remaining notes are on the crystal's structure and ground state.", "In our tests on oxides, the gap in r²SCAN with a U missed measured ones by 0.5 eV on average, and was about as often too wide as too narrow.", "r²SCAN+U can choose the wrong magnetic order, or give one to a crystal that really has none.", "With a U, an order of the d orbitals can distort a crystal far more than it really does."], "caution": "Some of these results are doubtful; see the notes after them.", "structure": {"cell": {"a": 5.919, "c": 8.321}, "sites": [["Co", "4a", 0.0001, 0.245, 0], ["Fe", "4a", 0.2533, 0.2545, 0.376], ["Cr", "4a", 0.2476, 0.5004, 0.7514], ["O", "4a", 0.0122, 0.2643, 0.7514], ["O", "4a", 0.0149, 0.7401, 0.7514], ["O", "4a", 0.2598, 0.5152, 0.5128], ["O", "4a", 0.2623, 0.4871, 0.9889]], "relaxed_in": "r²SCAN+U (U = 2.3 eV on Co, 2.5 eV on Fe and 1 eV on Cr)", "starting_structure": "a calculated one from the Open Quantum Materials Database"}, "values": {"electron_mass_mₑ": 14, "electron_masses_by_direction_mₑ": {"in the ab plane": 13, "along c": 17}, "electron_density_of_states_mass_mₑ": 10, "effective_density_of_conduction_states_at_300_K_per_cm3": 8.4e+20, "conduction_bottom_at": "X", "distance_to_the_next_conduction_band_of_its_spin_eV": 0.0, "distance_to_the_conduction_bottom_of_the_other_spin_eV": 0.77, "hole_mass_mₑ": 7.8, "hole_masses_by_direction_mₑ": {"in the ab plane": 7.3, "along c": 9.2}, "hole_density_of_states_mass_mₑ": 6.8, "effective_density_of_valence_states_at_300_K_per_cm3": 4.5e+20, "valence_top_at": "Z", "distance_to_the_next_valence_band_of_its_spin_eV": 0.0, "distance_to_the_valence_top_of_the_other_spin_eV": 0.12}, "ground_state": {"method": "r²SCAN+U", "program": "dft", "energy_above_hull_meV_per_atom": 11, "magnetic_order": "ferrimagnetic"}, "notes_on_the_results": {"notes": ["Two bands of one spin meet at the valence top, to within 5 meV.", "HSE06 puts the conduction bottom at Γ, so the electrons' masses may differ from these.", "HSE06 puts the valence top at A, so the holes' masses may differ from these.", "The remaining notes are on the crystal's structure and ground state.", "The crystal's structure is within 0.1 Å of space group P4_122.", "The crystal's relaxation began in space group P4_122 with 28 atoms in the primitive cell, and didn't keep that symmetry."], "on_the_method": {"known_error": "We have no test on magnets or on bands as narrow as its electrons' and holes', whose masses depend strongly on the functional and the U, and whose real carriers often hop as small polarons."}}, "run_times": {"this_property": ["r²SCAN+U single point with band energies, 7 runs (28 atoms, 150 k-points, spin-polarised): from 70 s (bands at 35 k-points) to 4.1 min (bands at 232 k-points) on 16 vCPUs (Intel Xeon), summing to 19 min.", "BoltzTraP2, band interpolation and Boltzmann transport (28 atoms, 28 bands, 274 irreducible k-points): 9 s on 4 vCPUs (Intel Xeon).", "Together these used 5.1 vCPU-hours."]}}